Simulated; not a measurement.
{"formula": "PaUO4", "space_group": "I4_1/amd", "property": "relaxed structure and formation energy", "method": {"name": "r²SCAN+U (U = 1 eV on uranium)", "program": "dft", "known_error": "On oxides and halides of Ce and uranium in our tests, it missed measured formation enthalpies by 0.04 eV per atom on average. Its competing phases and elements may have used any of our builds. Put on one zero, their energies agreed within 0.13 meV per atom in nine of ten, but about one magnetic run in fifty ended in another state."}, "notes": ["A learned potential took the relaxation's first steps, and DFT finished it. No distortion of lower symmetry was looked for, except any that an order of spins or orbitals brings, so the crystal may be unstable against one.", "The values with spin–orbit coupling rest on a further run, with no atom moved and the spins started along c. All the others leave it out.", "The hull is built from a list of measured and predicted phases of these elements, in the same method. Most of those were relaxed by a learned potential and then loosely by DFT, which in a few left the potential's cell as it was.", "The energies of the metals with a U, and of O₂, F₂ and Cl₂, each have a shift that is fitted to measured formation enthalpies.", "Few compounds of Pa have been made, so a missing competing phase is likelier than usual.", "A partly filled 5f shell has several states in r²SCAN, and a calculation can end in one that is up to 0.1 eV per atom above the lowest, with another gap and another ranking of the magnetic orders.", "The moments on protactinium and uranium are the spins alone, without the orbital moment, which opposes the spin and is usually as large or larger. The real moments on protactinium and uranium, and their order, may be quite different, or they may vanish.", "Protactinium and uranium have no stable isotopes, so this crystal is radioactive.", "The formation energy isn't corrected for spin–orbit coupling.", "With spin–orbit coupling a gap in r²SCAN+U is usually too narrow, so it needn't be nearer the real one than the gap without.", "r²SCAN+U can choose the wrong magnetic order, or give one to a crystal that really has none."], "caution": "Some of these results are doubtful; see the notes after them.", "values": {"formation_energy_eV_per_atom": -3.841, "energy_above_hull_meV_per_atom": 0, "band_gap_eV": 0.12, "gap_is_direct": false, "least_direct_gap_eV": 0.15, "density_g_per_cm3": 10.76, "volume_Å3_per_atom": 13.71, "magnetic_order": "ferromagnetic", "kind_of_order_is_decided_in_this_method": true, "net_moment_μB_per_formula_unit": 3.0, "band_gap_with_spin_orbit_eV": 0.0, "dimensions_of_bonding": 3, "is_polar": false, "nearest_neighbours_Å": {"Pa–O": 2.33, "U–O": 2.42}, "neighbours": {"Pa": "8 O at 2.33 Å [PaO₈ cube]", "U": "8 O at 2.42 Å [UO₈ cube]", "O": "2 Pa at 2.33 Å and 2 U at 2.42 Å"}, "shortest_distances_of_other_pairs_Å": {"Pa–Pa": 3.87, "Pa–U": 3.87, "U–U": 3.87}, "lowest_mixture_of_other_formulas": [{"formula": "Pa2U3O10", "space_group": "C2/m", "share_of_atoms": 0.625, "formation_energy_eV_per_atom": -3.815, "structure_is_by_analogy": true}, {"formula": "Pa2UO6", "space_group": "P-3m1", "share_of_atoms": 0.375, "formation_energy_eV_per_atom": -3.876, "structure_is_from": "Alexandria"}], "energy_above_that_mixture_meV_per_atom": -3}, "structure": {"origin_choice": 2, "cell": {"a": 5.485, "c": 10.937}, "sites": [["Pa", "4a", 0, 0.75, 0.125], ["U", "4b", 0, 0.25, 0.375], ["O", "16f", 0.2368, 0, 0]], "relaxed_in": "r²SCAN+U (U = 1 eV on uranium)", "before_relaxation": {"source": "a calculated one from the Alexandria database", "space_group": "I4_1/amd", "origin_choice": 2, "cell": {"a": 5.456, "c": 10.903}, "sites": [["Pa", "4a", 0, 0.75, 0.125], ["U", "4b", 0, 0.25, 0.375], ["O", "16f", 0.2456, 0, 0]]}}, "notes_on_the_results": {"notes": ["Through its 8 O, Pa shares edges with 4 Pa and 8 U. Through its 8 O, U shares edges with 8 Pa and 4 U.", "The formation energy is relative to tetragonal Pa, uranium's fitted energy and O₂'s fitted energy.", "Another structure of this formula, one built by analogy with a form of PaPuO₄, in space group P4/mmm, lies 1 meV per atom below the crystal, which counts as a tie, and has nearly the same volume.", "The relaxed crystal is itself among the listed phases, one built by analogy with a form of PaPuO₄.", "An order of the f orbitals shifts atoms by up to 0.03 Å, which is averaged out in the structure that is given. Before that averaging, U has 8 O (6 at 2.41 and 2 at 2.44 Å).", "Occupations of the f shells' natural orbitals, out of 1 for each spin, with U = 1 eV on uranium: U, majority 0.92, 0.85, 0.81, 0.10, 0.04 × 2, 0.03 and minority 0.09, 0.03 × 4, 0.02 × 2. These 5f orbitals are found without spin–orbit coupling, which would mix them, so the real states are combinations of them.", "The electrons with a U may settle in several states, and this is the lowest that a search found in this cell. The orbitals with a U have less symmetry than the starting structure, and the atoms were free to follow.", "The band gap is indirect, from a point near k = (0, 0, 0.64) to a point near k = (0.38, 0.04, 0). Both edges of the gap belong to the majority spin. The least direct gap within one spin lies at a point near k = (0.45, 0.01, 0). r²SCAN puts the filled 5f levels of protactinium too high and the empty ones too low, so the real gap may be much wider than r²SCAN's, as it was by 1.5 to 2 eV in our tests of three dioxides. Here k is in the reciprocal axes of the conventional cell.", "With spin–orbit coupling any gap is at most 0.03 eV."]}, "run_times": {"relaxation_and_ground_state": ["The learned potential PET-OMat, first guess at the structure, which DFT may not use (12 atoms): 9 s on 4 vCPUs (AMD EPYC).", "r²SCAN+U single point, 9 runs (12 atoms): from 46 s (32 k-points, spin-polarised, light settings) to 11 min (75 k-points, spin-polarised) on 4 vCPUs (Intel Xeon), summing to 31 min.", "r²SCAN+U single point, 6 runs (spin-polarised): from 2.5 min to 19 min (both of those: 24 atoms, 64 k-points, light settings) on 16 vCPUs, summing to 59 min.", "r²SCAN+U single point, 3 runs (spin-polarised): from 28 min (48 atoms, 32 k-points, light settings) to 1.7 h (24 atoms, 300 k-points) on 32 vCPUs, summing to 3.3 h.", "r²SCAN+U search for the lowest filling of the orbitals, 3 runs (12 atoms, 16 k-points, spin-polarised, light settings): 3.7 to 8.9 min each on 4 vCPUs (Intel Xeon), summing to 19 min.", "r²SCAN+U relaxation, with its SCF unconverged, 9 runs (spin-polarised): from 3.0 min (12 atoms, 245 k-points, 1 step) to 38 min (24 atoms, 384 k-points) on 16 vCPUs, summing to 1.7 h.", "r²SCAN+U relaxation, 6 runs (12 atoms, spin-polarised): from 11 min (245 k-points, 2 steps) to 44 min (245 k-points, 10 steps) on 16 vCPUs (Intel Xeon), summing to 2.2 h.", "r²SCAN+U relaxation, 7 runs (spin-polarised): from 19 min (12 atoms, 768 k-points, 2 steps) to 3.5 h (24 atoms, 144 k-points, 14 steps) on 32 vCPUs (Intel Xeon), summing to 11 h.", "r²SCAN+U single point, with its SCF unconverged (12 atoms, 256 k-points, spin-polarised): 14 min on 4 vCPUs (Intel Xeon).", "r²SCAN+U single point, with its SCF unconverged, 3 runs (spin-polarised, light settings): from 5.0 min (24 atoms, 64 k-points) to 21 min (48 atoms, 32 k-points) on 16 vCPUs, summing to 35 min.", "r²SCAN+U single point, with its SCF unconverged, 2 runs (48 atoms, 192 k-points, spin-polarised): 80 min to 2.2 h each on 32 vCPUs (Intel Xeon).", "r²SCAN+U relaxation, unfinished (48 atoms, 45 k-points, spin-polarised): 5.0 h on 32 vCPUs (Intel Xeon).", "r²SCAN+U single point, out of memory (48 atoms, 192 k-points, spin-polarised): 9 s on 32 vCPUs (Intel Xeon).", "r²SCAN+U single point with band energies, 3 runs (12 atoms, 768 k-points, spin-polarised): from 1.9 min (bands at 17 k-points) to 2.9 min (bands at 46 k-points) on 16 vCPUs (Intel Xeon), summing to 7.1 min.", "r²SCAN+U single point with band energies (12 atoms, 75 k-points, bands at 19 k-points, spin-polarised): 91 s on 4 vCPUs (Intel Xeon).", "r²SCAN+U+SOC single point with band energies (12 atoms, 75 k-points, bands at 19 k-points): 3.5 min on 16 vCPUs (AMD EPYC).", "Together these used 841 vCPU-hours."]}}